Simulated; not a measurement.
{"formula": "TiVCrFe", "space_group": "P4mm", "property": "magnetocrystalline anisotropy and orbital moments", "method": {"name": "r²SCAN with spin–orbit coupling, in the projected form, by second variation, summed by tetrahedra", "program": "dft", "known_error": "On 20 ferromagnetic metals in our tests, given their measured structures and orders, it had the measured easy direction for 16 and the anisotropy constant within a factor of two for 10, but another order can reverse its sign. r²SCAN has no unique form for spins that can tilt. On 60 random magnets with small cells, in the DFT code but with smearing, older PAW data and coarser k-meshes, the spin–orbit part in its multicollinear form, which we trust less, differed from the projected form's by a median of 21%, and had the other sign for 6. In the projected form, second variation came within 10% of self-consistent runs for 56 of the 58 of those that had both."}, "notes": ["In the calculated order, spins are opposed in all of the Fe–V pairs at 2.54 Å and in all of the Cr–V pairs at 2.55 Å. The real crystal's pattern can be another.", "The anisotropy field is 2K/M, the magnetic hardness is √(K/μ₀M²), and the bound on the energy product is for a coercivity as large as that field.", "The anisotropy is for 0 K, and includes the dipolar energy. We haven't tested the orbital moments against measurements.", "The remaining notes are on the crystal's structure and ground state.", "r²SCAN puts the magnetic metals Cr, Fe and Co too low in energy beside many of their compounds, so one that has been made can seem unstable, most of all where that element is among its competing phases.", "r²SCAN can give a metal moments that are too large, or that the real one lacks, and can choose the wrong order."], "values": {"anisotropy_constant_MJ_per_m3": 0.046, "anisotropy_energy_meV_per_magnetic_atom": 0.0051, "easy_axis": "c", "direction_is_clear_of_the_k_point_error": true, "anisotropy_field_T": 0.43, "magnetic_hardness_parameter": 0.9, "bound_on_the_energy_product_kJ_per_m3": 14, "spin_magnetisation_T": 0.27, "orbital_moments_μB": {"spins along c": {"Ti": -0.011, "V": -0.02, "Cr": -0.007, "Fe": 0.041}, "spins along a": {"Ti": -0.012, "V": -0.021, "Cr": -0.005, "Fe": 0.039}}}, "structure": {"cell": {"a": 2.979, "c": 5.974}, "sites": [["Ti", "1a", 0, 0, 0], ["V", "1a", 0, 0, 0.4966], ["Cr", "1b", 0.5, 0.5, 0.7372], ["Fe", "1b", 0.5, 0.5, 0.2605]], "relaxed_in": "r²SCAN", "starting_structure": "a calculated one from the Alexandria database"}, "ground_state": {"method": "r²SCAN", "program": "dft", "energy_above_hull_meV_per_atom": 56, "magnetic_order": "ferrimagnetic"}, "notes_on_the_results": {"notes": ["Spin–orbit coupling is added to the collinear state by second variation. In r²SCAN the spin moments within atomic spheres are Ti −0.68, V −1.37, Cr 1.72, Fe 2.08 μB. The magnetic atoms are taken to be those of V, Cr and Fe.", "The easy axis is c. Spins at right angles to it, along a, cost 0.0051 meV per magnetic atom more, so K = 0.046 MJ/m³, to within about 0.019 from the k-points and how they are summed.", "In meV per magnetic atom, the energy along a less that along c is made of +0.0033 from spin–orbit coupling in second variation with smearing, +0.0007 from removing the smearing and +0.0011 from the dipolar fields between the atoms (without a sample's shape). Half the change in each element's spin–orbit energy is Ti +0.0030, V +0.0032, Cr −0.0049, Fe +0.0024. That splits what two elements cause together equally between them, and would add up to the first part if second order were exact.", "Orbital moments are means over a site's atoms, projected on orthogonalised (Löwdin) atomic orbitals, in second variation, and positive where parallel to the atom's spin.", "The dipolar part is summed over the spin density of the run without spin–orbit coupling. It leaves out each atom's field on itself, taking an atom to be all the points that lie nearest to it. With touching spheres as the atoms, it would be +0.0016 meV per magnetic atom, in place of +0.0011.", "In its projected form, r²SCAN sees the spin density only along the direction that is being tested, so a tilt of the spins away from that direction has no exchange field.", "The finest k-mesh has 9,464 points. The directions' energies are summed on it by tetrahedra, which have no smearing but converge more slowly with the k-mesh. The density, the spin and orbital moments and the elements' shares have a Gaussian smearing of 0.1 eV. The PAW data and the cutoff, of 561 eV, are the defaults of the DFT code."]}, "run_times": {"this_property": ["r²SCAN single point (4 atoms, 1,183 k-points, spin-polarised): 16 s on 4 vCPUs (Intel Xeon).", "NumPy and SciPy, dipolar sum over the spin density: 1 s on 4 vCPUs (Intel Xeon).", "r²SCAN single point with force-theorem magnetic anisotropy, continued from the converged state (4 atoms, 1,183 k-points, 9,464-point k-mesh for the non-self-consistent bands, spin-polarised): 2.2 min on 4 vCPUs (Intel Xeon).", "Together these used 10 vCPU-minutes."]}}